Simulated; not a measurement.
{"series": "Ions by the loss of O from SeO2X, in the gas", "what_changes": "the ligand X", "about": "These values are gathered from the members' own records, and the series may have further members that aren't given here. A pair of members is compared in the methods that have both. The methods disagree on it if two put it in opposite orders, each by more than any stated margin, and it's otherwise too close to tell if one is within that margin. Signs are counted likewise. A percentage is null where the mean size is within the margin. Agreement between methods doesn't show that they're right.", "quantities": [{"quantity": "the threshold at 0 K of dissociative attachment, with the electron on what is lost, in eV", "methods_and_checks": ["A threshold is the least energy that an electron has to bring for the parts at rest, with no barrier or resonance calculated, and a negative one means that the step gives out energy. Single points in PySCF, in a triple-zeta basis with diffuse functions (quadruple zeta for CCSD(T)), on ωB97X-D3(BJ) structures, with a shared spin–orbit shift and, unless the value is vertical, zero-point energy. A member may never have been made. Each ion has the lowest form that any start reached. Other isomers weren't searched for, and may lie lower. Thresholds of attachment aren't checked against measurements."], "members": [{"member": "e⁻ + SeO2F → SeOF + O⁻ (X = F)", "ωB97M-V": 0.89, "PBE0-D3(BJ)": 1.1, "r²SCAN-D4": 1.23, "B2GP-PLYP-D3(BJ)": 1.01, "CCSD(T)": 1.1}, {"member": "e⁻ + SeO2Cl → SeOCl + O⁻ (X = Cl)", "ωB97M-V": 0.82, "PBE0-D3(BJ)": 1.02, "r²SCAN-D4": 1.16, "B2GP-PLYP-D3(BJ)": 0.99, "CCSD(T)": 1.05}, {"member": "e⁻ + SeO2Br → SeOBr + O⁻ (X = Br)", "ωB97M-V": 0.88, "PBE0-D3(BJ)": 1.07, "r²SCAN-D4": 1.2, "B2GP-PLYP-D3(BJ)": 1.07, "CCSD(T)": 1.11}, {"member": "e⁻ + SeO2(OH) → SeO(OH) + O⁻ (X = OH, hydroxo)", "ωB97M-V": 0.96, "PBE0-D3(BJ)": 1.16, "r²SCAN-D4": 1.29, "B2GP-PLYP-D3(BJ)": 1.06, "CCSD(T)": 1.18}], "agreement": {"margin": 0.05, "all methods": {"on_each_member's_sign": {"agree": 4, "disagree": 0}, "on_each_pair's_order": {"agree": 1, "disagree": 0, "too_close_to_tell": 5}}, "PBE0-D3(BJ) against ωB97M-V": {"on_each_member's_sign": {"agree": 4, "disagree": 0}, "on_each_pair's_order": {"agree": 4, "disagree": 0, "too_close_to_tell": 2}, "mean_difference": 0.2, "mean_absolute_difference_as_percent_of_the_mean_size": 22.5, "mean_absolute_difference_in_changes_between_members_as_percent_of_their_mean_size": 14.0}, "r²SCAN-D4 against ωB97M-V": {"on_each_member's_sign": {"agree": 4, "disagree": 0}, "on_each_pair's_order": {"agree": 4, "disagree": 0, "too_close_to_tell": 2}, "mean_difference": 0.333, "mean_absolute_difference_as_percent_of_the_mean_size": 37.5, "mean_absolute_difference_in_changes_between_members_as_percent_of_their_mean_size": 16.3}, "B2GP-PLYP-D3(BJ) against ωB97M-V": {"on_each_member's_sign": {"agree": 4, "disagree": 0}, "on_each_pair's_order": {"agree": 2, "disagree": 0, "too_close_to_tell": 4}, "mean_difference": 0.145, "mean_absolute_difference_as_percent_of_the_mean_size": 16.3, "mean_absolute_difference_in_changes_between_members_as_percent_of_their_mean_size": 74.4}, "CCSD(T) against ωB97M-V": {"on_each_member's_sign": {"agree": 4, "disagree": 0}, "on_each_pair's_order": {"agree": 4, "disagree": 0, "too_close_to_tell": 2}, "mean_difference": 0.223, "mean_absolute_difference_as_percent_of_the_mean_size": 25.1, "mean_absolute_difference_in_changes_between_members_as_percent_of_their_mean_size": 16.3}}}, {"quantity": "the threshold at 0 K of dissociative ionisation, in eV", "methods_and_checks": ["A threshold is the least energy that an electron has to bring for the parts at rest, with no barrier or resonance calculated, and a negative one means that the step gives out energy. Single points in PySCF, in a triple-zeta basis with diffuse functions (quadruple zeta for CCSD(T)), on ωB97X-D3(BJ) structures, with a shared spin–orbit shift and, unless the value is vertical, zero-point energy. A member may never have been made. Each ion has the lowest form that any start reached. Other isomers weren't searched for, and may lie lower. The check that follows covers only the members that are marked as within it. On 16 measured thresholds of dissociative ionisation (of halomethanes, three hydrides and three carbonyls), ωB97M-V is off by a mean of 0.25 eV (2.1%), which passes the limit of 3% that was set beforehand, as do its trends."], "members": [{"member": "e⁻ + SeO2F → SeOF⁺ + O + 2 e⁻ (X = F)", "ωB97M-V": 12.24, "PBE0-D3(BJ)": 12.46, "r²SCAN-D4": 12.67, "B2GP-PLYP-D3(BJ)": 12.17, "CCSD(T)": 12.23}, {"member": "e⁻ + SeO2Cl → SeOCl⁺ + O + 2 e⁻ (X = Cl)", "ωB97M-V": 11.85, "PBE0-D3(BJ)": 12.02, "r²SCAN-D4": 12.22, "B2GP-PLYP-D3(BJ)": 11.78, "CCSD(T)": 11.85}, {"member": "e⁻ + SeO2Br → SeOBr⁺ + O + 2 e⁻ (X = Br)", "ωB97M-V": 11.76, "PBE0-D3(BJ)": 11.87, "r²SCAN-D4": 12.06, "B2GP-PLYP-D3(BJ)": 11.66, "CCSD(T)": 11.74}, {"member": "e⁻ + SeO2(OH) → SeO(OH)⁺ + O + 2 e⁻ (X = OH, hydroxo)", "ωB97M-V": 11.47, "PBE0-D3(BJ)": 11.65, "r²SCAN-D4": 11.84, "B2GP-PLYP-D3(BJ)": 11.37, "CCSD(T)": 11.48}], "agreement": {"margin": 0.05, "all methods": {"on_each_member's_sign": {"agree": 4, "disagree": 0}, "on_each_pair's_order": {"agree": 6, "disagree": 0}}, "PBE0-D3(BJ) against ωB97M-V": {"on_each_member's_sign": {"agree": 4, "disagree": 0}, "on_each_pair's_order": {"agree": 6, "disagree": 0}, "mean_difference": 0.17, "mean_absolute_difference_as_percent_of_the_mean_size": 1.4, "mean_absolute_difference_in_changes_between_members_as_percent_of_their_mean_size": 14.2}, "r²SCAN-D4 against ωB97M-V": {"on_each_member's_sign": {"agree": 4, "disagree": 0}, "on_each_pair's_order": {"agree": 6, "disagree": 0}, "mean_difference": 0.368, "mean_absolute_difference_as_percent_of_the_mean_size": 3.1, "mean_absolute_difference_in_changes_between_members_as_percent_of_their_mean_size": 16.2}, "B2GP-PLYP-D3(BJ) against ωB97M-V": {"on_each_member's_sign": {"agree": 4, "disagree": 0}, "on_each_pair's_order": {"agree": 6, "disagree": 0}, "mean_difference": -0.085, "mean_absolute_difference_as_percent_of_the_mean_size": 0.7, "mean_absolute_difference_in_changes_between_members_as_percent_of_their_mean_size": 5.0}, "CCSD(T) against ωB97M-V": {"on_each_member's_sign": {"agree": 4, "disagree": 0}, "on_each_pair's_order": {"agree": 6, "disagree": 0}, "mean_difference": -0.005, "mean_absolute_difference_as_percent_of_the_mean_size": 0.1, "mean_absolute_difference_in_changes_between_members_as_percent_of_their_mean_size": 4.2}}}, {"quantity": "the threshold at 0 K of dissociative attachment, with the electron on what remains, in eV", "methods_and_checks": ["A threshold is the least energy that an electron has to bring for the parts at rest, with no barrier or resonance calculated, and a negative one means that the step gives out energy. Single points in PySCF, in a triple-zeta basis with diffuse functions (quadruple zeta for CCSD(T)), on ωB97X-D3(BJ) structures, with a shared spin–orbit shift and, unless the value is vertical, zero-point energy. A member may never have been made. Each ion has the lowest form that any start reached. Other isomers weren't searched for, and may lie lower. Thresholds of attachment aren't checked against measurements."], "members": [{"member": "e⁻ + SeO2F → SeOF⁻ + O (X = F)", "ωB97M-V": 0.6, "PBE0-D3(BJ)": 0.81, "r²SCAN-D4": 1.13, "B2GP-PLYP-D3(BJ)": 0.65, "CCSD(T)": 0.71}, {"member": "e⁻ + SeO2Cl → SeOCl⁻ + O (X = Cl)", "note": "The singlet of SeOCl⁻ lies too close to its triplet to be sure of its spin.", "ωB97M-V": 0.16, "PBE0-D3(BJ)": 0.34, "r²SCAN-D4": 0.57, "B2GP-PLYP-D3(BJ)": 0.17, "CCSD(T)": 0.34}, {"member": "e⁻ + SeO2Br → SeOBr⁻ + O (X = Br)", "note": "The singlet of SeOBr⁻ lies too close to its triplet to be sure of its spin.", "ωB97M-V": 0.08, "PBE0-D3(BJ)": 0.27, "r²SCAN-D4": 0.51, "B2GP-PLYP-D3(BJ)": 0.14, "CCSD(T)": 0.26}, {"member": "e⁻ + SeO2(OH) → SeO(OH)⁻ + O (X = OH, hydroxo)", "ωB97M-V": 1.01, "PBE0-D3(BJ)": 1.2, "r²SCAN-D4": 1.5, "B2GP-PLYP-D3(BJ)": 1.03, "CCSD(T)": 1.09}], "agreement": {"margin": 0.05, "all methods": {"on_each_member's_sign": {"agree": 4, "disagree": 0}, "on_each_pair's_order": {"agree": 5, "disagree": 0, "too_close_to_tell": 1}}, "PBE0-D3(BJ) against ωB97M-V": {"on_each_member's_sign": {"agree": 4, "disagree": 0}, "on_each_pair's_order": {"agree": 6, "disagree": 0}, "mean_difference": 0.193, "mean_absolute_difference_as_percent_of_the_mean_size": 41.6, "mean_absolute_difference_in_changes_between_members_as_percent_of_their_mean_size": 2.8}, "r²SCAN-D4 against ωB97M-V": {"on_each_member's_sign": {"agree": 4, "disagree": 0}, "on_each_pair's_order": {"agree": 6, "disagree": 0}, "mean_difference": 0.465, "mean_absolute_difference_as_percent_of_the_mean_size": 100.5, "mean_absolute_difference_in_changes_between_members_as_percent_of_their_mean_size": 13.0}, "B2GP-PLYP-D3(BJ) against ωB97M-V": {"on_each_member's_sign": {"agree": 4, "disagree": 0}, "on_each_pair's_order": {"agree": 5, "disagree": 0, "too_close_to_tell": 1}, "mean_difference": 0.035, "mean_absolute_difference_as_percent_of_the_mean_size": 7.6, "mean_absolute_difference_in_changes_between_members_as_percent_of_their_mean_size": 5.6}, "CCSD(T) against ωB97M-V": {"on_each_member's_sign": {"agree": 4, "disagree": 0}, "on_each_pair's_order": {"agree": 6, "disagree": 0}, "mean_difference": 0.138, "mean_absolute_difference_as_percent_of_the_mean_size": 29.7, "mean_absolute_difference_in_changes_between_members_as_percent_of_their_mean_size": 11.5}}}]}